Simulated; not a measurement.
{"fragment": "CH3Br", "formula": "CH3Br", "face": "D0₂₃-ZrAl₃(110)", "about": "Part of a network of reactions for the thermal atomic layer deposition of ZrAl3 on itself. The slab was cut from the crystal at rev-vdW-DF2's lattice (a = 4.007, c = 17.296 Å), and is 8.6 Å thick, with its lowest 57% of atoms held and Al outermost. In rev-vdW-DF2 it had the lowest surface energy of 26 endings of 5 low-index faces that aren't polar, each in its smallest cell, at chemical potentials midway between those of the film's equilibria with its two neighbouring solids. In rev-vdW-DF2's tests of this slab with Cl, CO and an adatom, a finer k-mesh than the energies' moved an energy of adsorption by up to 0.03 eV (1.9%), a wider cell (where the site was the same) by 0.01 eV (0.7%), and more held layers by 0.05 eV (3.6%), where the percentages are of those energies' mean size. The film is taken to be this form of the crystal, though it may grow in another, or be amorphous.", "method": "Plane-wave PAW DFT. rev-vdW-DF2 made the structures and vibrations, from starts that learned potentials proposed, and r²SCAN+rVV10, optB88-vdW and RPBE are single points on those structures. optB88-vdW is close kin to rev-vdW-DF2, so their agreement shows little, and RPBE has no dispersion, so it binds large fragments too weakly. A star marks what is adsorbed. Each fragment is alone in its cell on a clean face, where a film that grows is crowded and rough. Energies are electronic, with no zero-point energy unless they say so. The slab is Al66Zr18, with its lowest 48 atoms held, in a cell of 1.47 nm² by 25 Å, with a dipole correction. Its k-mesh is 2×2 shifted for structures and 3×3 shifted for energies, which are extrapolated from a Gaussian smearing of 0.2 eV. Each energy had a search for lower electronic states. rev-vdW-DF2's also tested for a magnet, and the other methods have spin only where it found one. Free molecules and solids were relaxed in rev-vdW-DF2 too, in cells and meshes of their own, and each method has one cutoff for them and the slab. Atoms count as bonded within 1.22 times the sum of their covalent radii plus 0.1 Å, and hollows of different stacking aren't told apart. Wavenumbers are with the slab held still, so by the reduced mass the stretch of a bond to one of its atoms is too low, by up to about half where that atom is much the lighter.", "search": "The learned potential PET-MAD relaxed 40 starts, which were made by docking it at random sites. It then tried 16 changes to the lowest. Another learned potential relaxed 96 more starts. DFT relaxed 5 of the proposed structures.", "known_errors": ["Against 9 binding energies of H, O and small molecules on Ru, Rh and Ir, derived from measurements, the mean absolute error was 0.33 eV (29% of the mean size) in rev-vdW-DF2, 0.49 (43%) in r²SCAN+rVV10, 0.33 (29%) in optB88-vdW and 0.29 (25%) in RPBE. In rev-vdW-DF2, all of them were too strong. RPBE's error is mostly that of NH₃ and two alkanes, which it binds too weakly or not at all. In rev-vdW-DF2, 7 differences between them of over 0.2 eV (0.61 on average) were 25% off, and 100% had the right sign. So rev-vdW-DF2 missed our pass mark (0.2 eV and 25%, with differences under 50% off and 85% right in sign). Trends between faces are barely tested. No measured case had a halogen, a precursor or a large ligand, or was on Mo or a compound.", "A random 75 early fragments were searched again, about three times as hard and from another seed. In rev-vdW-DF2 that found a state over 0.1 eV lower (3% of a mean formation energy) in 6 of them, by at most 0.8 eV. The larger ones among them had had about 50 to 65 starts on PET-MAD, where later ones have 112."], "adsorption_energy_eV": {"reaction": "CH3Br(g) → CH3Br*", "rev-vdW-DF2": -0.43, "r²SCAN+rVV10": -0.44, "optB88-vdW": -0.46, "RPBE": -0.02, "range": "0.44 eV, 130% of their mean size (0.03 eV without RPBE)", "signs": "too near zero to tell"}, "formation_energy_eV": {"reaction": "CH4(g) + HBr(g) → CH3Br* + H2(g)", "rev-vdW-DF2": 0.33, "r²SCAN+rVV10": 0.41, "optB88-vdW": 0.27, "RPBE": 0.82, "range": "0.55 eV, 120% of their mean size (0.14 eV without RPBE)", "signs": "agree"}, "desorption": {"about": "Whole, by detailed balance with an ideal gas, assuming that every collision sticks with no barrier, on 15 sites a nm². It may react sooner. The adsorbate's atoms vibrate harmonically on a rigid slab, with imaginary modes and those under 50 cm⁻¹ raised to that, which understates the entropy of what is loosely bound.", "°C": [200, 300, 400], "rev-vdW-DF2_zero_point_change_on_adsorbing_eV": 0.01, "free_energy_of_adsorption_at_10_Pa_eV": {"rev-vdW-DF2": [0.63, 0.84, 1.04], "r²SCAN+rVV10": [0.62, 0.83, 1.03], "optB88-vdW": [0.6, 0.81, 1.01]}, "log10_rate_constant_per_s": {"rev-vdW-DF2": [10.7, 11.3, 11.7], "r²SCAN+rVV10": [10.6, 11.2, 11.6], "optB88-vdW": [10.3, 11.0, 11.4], "range": [0.4, 0.3, 0.3]}, "unbound_at_this_structure_or_too_weakly_bound_for_a_rate_in": ["RPBE"]}, "in_rev-vdW-DF2": {"bonded": "Br to 1 Al", "bonds_to_the_slab_Å": {"Br5–Al(s)": [2.81]}, "own_bonds_Å": {"C1–H2": 1.09, "C1–H3": 1.09, "C1–H4": 1.1, "C1–Br5": 1.98}, "bader_charge_e": -0.06, "bader_charges_e": {"C1": -0.03, "H2": 0.06, "H3": 0.06, "H4": 0.06, "Br5": -0.22}, "work_function_eV": {"clean": 4.21, "with_it": 3.81}, "largest_move_of_a_slab_atom_Å": 0.05, "wavenumbers_cm-1": "14 24 33 60 73 108 540 923 935 1265 1408 1409 2961 3075 3108", "poses_and_their_eV_above_it_on_the_structures_mesh": [["Br to 1 Al", 0.0], ["Br to 1 Al", 0.03]], "structure_Å": "C1 0.00 0.00 3.13; H2 0.11 -0.84 3.82; H3 0.19 0.96 3.60; H4 0.59 -0.14 2.21; Br5 -1.89 0.01 2.55; Al(s) -1.78 0.09 -0.26"}, "run_times": ["a search for a fragment's poses with the learned potential PET-MAD (89 atoms): 135 s on 16 vCPUs (Intel Xeon).", "relaxations with a learned potential, and not DFT (89 atoms): 8 s on one shared H100.", "rev-vdW-DF2 relaxation of a slab, 6 runs (84 to 89 atoms): 34 to 206 s each on 16 vCPUs (AMD EPYC, Intel Xeon).", "rev-vdW-DF2 single point on a slab, with a search for lower electronic states, 3 runs (84 to 89 atoms): 63 to 502 s each on 16 vCPUs (AMD EPYC, Intel Xeon).", "r²SCAN+rVV10 single point on a slab, with a search for lower electronic states, 2 runs (84 to 89 atoms): 99 to 237 s each on 16 vCPUs (AMD EPYC, Intel Xeon).", "optB88-vdW single point on a slab, with a search for lower electronic states, 2 runs (84 to 89 atoms): 56 to 138 s each on 16 vCPUs (AMD EPYC, Intel Xeon).", "RPBE single point on a slab, with a search for lower electronic states, 2 runs (84 to 89 atoms): 28 to 31 s each on 16 vCPUs (AMD EPYC).", "rev-vdW-DF2 force constants of an adsorbate by finite differences in the DFT code (89 atoms): 514 s on 16 vCPUs (Intel Xeon)."]}